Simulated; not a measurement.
{"formula": "VMn4Ru", "space_group": "C2", "property": "magnetic moments under pressure", "method": {"name": "r²SCAN, from cells of slightly less and more volume with the shape and atoms relaxed, at 0 K", "program": "dft", "known_error": "In our tests of r²SCAN on three strongly magnetic metals, the net moment's fall with pressure was within 12% of the measured one in two of them, but three times too small in YFe₂, and in 29 crystals whose d ln m/d ln V was 1 or more, another meta-GGA found no magnetic order in half, and typically differed by a factor of two in the rest."}, "notes": ["r²SCAN can give V, Cr or Mn moments that are too large, or that the real metal lacks, and may then make it far too soft. In one test, on ten metals in which a third or more of the atoms were of those elements and had at least 1 μB, three bulk moduli were 24 to 43% below the measured ones, and the rest within 18%.", "The remaining notes are on the crystal's structure and ground state.", "r²SCAN can give a metal moments that are too large, or that the real one lacks, and can choose the wrong order.", "r²SCAN's large moments on Mn made several metals' volumes over 5% too large in our tests."], "caution": "Some of these results are doubtful; see the notes after them.", "structure": {"cell": {"a": 6.88, "b": 6.855, "c": 4.811, "beta": 133.84}, "sites": [["V", "2a", 0, 0, 0], ["Mn", "4c", 0.0481, 0.6212, 0.7889], ["Mn", "4c", 0.2449, 0.8866, 0.7087], ["Ru", "2b", 0, 0.2551, 0.5]], "relaxed_in": "r²SCAN", "starting_structure": "a calculated one from the Alexandria database"}, "values": {"log_moment_slope_with_log_volume": 1.41, "hydrostatic_bulk_modulus_GPa": 98.8}, "ground_state": {"method": "r²SCAN", "program": "dft", "energy_above_hull_meV_per_atom": 253, "magnetic_order": "antiferromagnetic"}, "notes_on_the_results": {"notes": ["With 2% less and more volume (steps of 0.02 in ln V), and the shape and atoms relaxed, in the same magnetic order, the pressure changes by +2.07 and −1.88 GPa, which is a bulk modulus of 98.8 GPa. Each 1% of volume changes a by 0.31%, b by 0.28% and c by 0.30%, and the angles too.", "The integral of the spin density's size, which is 2.67 μB per atom, changes by −2.88% when squeezed and by +2.75% when stretched, so d ln m/d ln V is 1.41.", "A small strain leads to a lower energy, so the structure may be unstable, and these results are for it with its symmetry kept.", "The remaining notes are on the crystal's structure and ground state.", "The crystal's relaxation began in space group F-43m with 6 atoms in the primitive cell, and didn't keep that symmetry."]}, "run_times": {"this_property": ["r²SCAN relaxation in a fixed cell, 9 runs (12 atoms, 500 k-points, spin-polarised): from 39 s (2 steps) to 5.7 min (6 steps) on 16 vCPUs, summing to 26 min."]}}